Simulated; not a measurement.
{"formula": "TaNbV2O6", "space_group": "R3", "property": "band gap", "method": {"name": "HSE06, without phonons or spin–orbit coupling", "program": "dft", "known_error": "In our tests on 44 magnetic insulators of 3d metals, HSE06 missed the measured gap, mostly an edge of absorption, by 0.7 eV on average, and was usually too wide."}, "notes": ["Whether the gap is direct is judged in the zone of the magnetic cell, which is twice as large as the crystal's primitive cell and folds its bands.", "Spin–orbit coupling, which is left out, may change this gap.", "An atomic sphere holds only a third to three quarters of a 4d or 5d ion's spin.", "The remaining notes are on the crystal's structure and ground state.", "r²SCAN+U can choose the wrong magnetic order, or give one to a crystal that really has none."], "caution": "Some of these results are doubtful; see the notes after them.", "values": {"band_gap_eV": 1.33, "gap_type": "indirect", "least_direct_gap_eV": 1.49, "band_gap_with_spin_orbit_eV": null, "sizes_of_the_largest_moments_within_atomic_spheres_μB": {"V": 2.05, "Nb": 0.79}}, "structure": {"cell": {"a": 5.176, "c": 14.615}, "sites": [["Ta", "3a", 0, 0, 0], ["Nb", "3a", 0, 0, 0.4988], ["V", "3a", 0, 0, 0.3107], ["V", "3a", 0, 0, 0.8094], ["O", "9b", 0.0199, 0.3349, 0.069], ["O", "9b", 0.0344, 0.6759, 0.5749]], "relaxed_in": "r²SCAN+U (U = 1 eV on V)", "starting_structure": "a calculated one from the Alexandria database"}, "ground_state": {"method": "r²SCAN+U", "program": "dft", "energy_above_hull_meV_per_atom": 92, "band_gap_eV": 0.36, "band_gap_with_spin_orbit_eV": 0.34, "magnetic_order": "antiferromagnetic"}, "notes_on_the_results": {"notes": ["HSE06 can hold up moments and open a false gap in a compound of a 4d or 5d metal that is really a metal, as many ruthenates and molybdates are.", "HSE06 with spin–orbit coupling isn't set up here for magnets. The change that the coupling makes in r²SCAN+U would leave a gap of 1.30 eV, but what it does to this partly filled shell there needn't hold in HSE06.", "The remaining notes are on the crystal's structure and ground state.", "In its magnetic order, a distortion strains the crystal by up to 1.5% and shifts atoms by up to 0.05 Å, which is averaged out in the structure that is given."]}, "run_times": {"this_property": ["HSE06 single point with band energies (20 atoms, 32 k-points, bands at 2 k-points, spin-polarised): 85 s on 16 vCPUs (AMD EPYC)."]}}